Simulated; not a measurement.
{"formula": "Cu2HgSnTe4", "space_group": "I-42m", "property": "band gap", "method": {"name": "HSE06, without phonons or spin–orbit coupling, but for the values that name the coupling", "program": "dft", "known_error": "In our tests on 80 compounds of Cu or Ag, HSE06 missed the measured gap by 0.35 eV on average, and was usually too narrow."}, "notes": ["The change that spin–orbit coupling makes to the gap is from HSE06 made self-consistent with it.", "Coordinates of k are in the reciprocal axes of the conventional cell.", "The remaining notes are on the crystal's structure and ground state.", "r²SCAN+rVV10 puts Cu's and Ag's filled d levels too high, so such a compound's gap is typically 0.6 to 1.1 eV too narrow, and can close."], "caution": "Some of these results are doubtful; see the notes after them.", "values": {"band_gap_eV": 0.39, "gap_type": "indirect, but nearly direct", "valence_top_at": "Γ", "conduction_bottom_at": "zone-boundary point k = (0.5, 0.5, 0)", "least_direct_gap_eV": 0.4, "least_direct_gap_at": "Γ", "band_gap_with_spin_orbit_eV": 0.15, "gap_type_with_spin_orbit": "direct, or nearly so", "least_direct_gap_with_spin_orbit_eV": 0.15}, "structure": {"cell": {"a": 6.222, "c": 12.291}, "sites": [["Cu", "4d", 0, 0.5, 0.25], ["Hg", "2a", 0, 0, 0], ["Sn", "2b", 0, 0, 0.5], ["Te", "8i", 0.2476, 0.2476, 0.3574]], "relaxed_in": "r²SCAN+rVV10", "starting_structure": "a calculated one from the Materials Project"}, "ground_state": {"method": "r²SCAN+rVV10", "program": "dft", "energy_above_hull_meV_per_atom": 2, "band_gap_eV": 0.0, "band_gap_with_spin_orbit_eV": 0.0, "magnetic_order": "none"}, "notes_on_the_results": {"notes": ["In so narrow a gap the coupling may have inverted the bands, which this calculation doesn't check."]}, "run_times": {"this_property": ["HSE06 single point with band energies, 2 runs (8 atoms, 75 k-points): 44 s (bands at 1 k-point) and 54 s (bands at 3 k-points) on 16 vCPUs (AMD EPYC).", "HSE06 single point (8 atoms, 75 k-points): 41 s on 16 vCPUs (Intel Xeon).", "HSE06+SOC single point with band energies, 4 runs (8 atoms, 75 k-points): from 4.6 min (bands at 1 k-point) to 6.2 min (bands at 3 k-points) on 32 vCPUs, summing to 22 min.", "Together these used 12 vCPU-hours."]}}